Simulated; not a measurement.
{"formula": "SmScSi", "space_group": "I4/mmm", "property": "phonon-limited electrical resistivity", "method": {"name": "An attempt at harmonic phonons and their coupling to the electrons by linear response in r²SCAN, without spin–orbit coupling, and then at the Boltzmann equation, whose result our own script scales to the converged plasma energy", "program": "our DFT code", "known_error": "In our tests it gave 0.35 to 1.6 times the measured resistivities of 37 compounds, and typically 0.85 times, but no crystal in those tests has 4f moments."}, "notes": ["The remaining notes are on the crystal's structure and ground state.", "Sm is calculated as trivalent, with its 4f electrons held in the core, so their moment and levels are left out. Its PAW file is pslibrary's, regenerated with an added f projector that was set by agreement with VASP.", "r²SCAN can give a metal moments that are too large, or that the real one lacks, and can choose the wrong order."], "caution": "Some of these results are doubtful; see the notes after them.", "values": {"resistivity_300K_microohm_cm": null}, "structure": {"cell": {"a": 4.26, "c": 15.724}, "sites": [["Sm", "4e", 0, 0, 0.1776], ["Sc", "4c", 0, 0.5, 0], ["Si", "4e", 0, 0, 0.3765]], "relaxed_in": "r²SCAN", "starting_structure": "a measured one from the Crystallography Open Database"}, "ground_state": {"method": "r²SCAN", "program": "our DFT code", "energy_above_hull_meV_per_atom": 0, "magnetic_order_without_4f_moments": "ferromagnetic"}, "notes_on_the_results": {"notes": ["No value is given. The ground state has moments, which a run in PBEsol didn't keep, and this calculation is of the crystal without them.", "The run for the linear response has 2.9 times as many states at the Fermi level as the ground state's, so its coupling could be that of another state. Relaxed again, its volume is 0.2% larger. The run's numbers follow all the same. They may be far off.", "Our DFT code relaxed the crystal again in r²SCAN, where its volume is 0.2% larger. Linear response gave its harmonic phonons and their coupling to the electrons, on a mesh that stands for a supercell 12 Å wide. The electrons' smearing of 0.4 eV, with which the phonons were calculated, can hide a weak charge-density wave. For the sums over the Fermi surface, the phonons and their coupling were interpolated onto a much denser mesh.", "By the Boltzmann equation, phonons give a perfect crystal 124 μΩ cm at 300 K, as the inverse of its mean conductivity. It is 121 in the plane of a and b, and 129 along c.", "Carriers, in r²SCAN: a plasma energy of 2.68 eV, 1.52 states per eV per atom at the Fermi level, and a root mean square speed of 0.21 × 10⁶ m/s. The plasma energy is a root mean square over directions. It is 2.67 in the plane of a and b, and 2.69 along c. The density of states is averaged over much less than 0.1 eV, and a mean over that range differs from it.", "Scattering: λ = 0.73, and λ_tr = 0.79 with each collision counted by how much it turns the current. Half of λ_tr comes from phonons under 12.4 meV. The lifetime, by Drude's formula, is 5.52 fs.", "In μΩ cm, the resistivity is 1207 λ_tr over the square of the plasma energy in eV, times 0.96 for how fully 300 K excites the phonons, and times 0.96 for the rest: the current favours the states that scatter least, and the bands change within kT of the Fermi level. With only the temperature and the phonons' excitation changed, as in Ziman's formula, it rises by 0.360% per K at 300 K, and falls to 20.8 μΩ cm at 77 K, where that formula errs high. Half of the resistivity at 77 K comes from phonons under 10.7 meV.", "The mean free path, weighted by the current, is 1.36 nm. That is so short that a real crystal's resistivity would begin to saturate, below this value. A square wire 8 nm wide along a, the best of three directions at right angles, would have 138 μΩ cm, if its walls scatter every electron diffusely. Wires in other directions may differ: in our two tests on cubic metals, they gave up to 7% more in NiAl, and about twice as much in ReO₃.", "By Drude's formula, the resistivity is scaled from the plasma energy on the Fermi surface's mesh to the converged one. The mean free path isn't scaled, and its change with the mesh isn't given. With an eighth of the points on the mesh for the Fermi surface, the resistivity comes out within 1%, and the wire's differs by 1%. The full mesh's density of states is within 3% of the converged one. The phonons' own mesh wasn't refined. The phonons were calculated directly at none of the wavevectors that would double the primitive cell, so an instability there could be missed.", "The Fermi level lies on a narrow peak, where the density of states is 38% above its mean over about 0.2 eV either way. The smeared phonons don't feel that peak, and scattering would wash it out, so λ may be too high. Spin fluctuations are left out, and if they are strong here they would add to the resistivity. The 4f moments of Sm, which would scatter the carriers too, are left out."]}, "run_times": {"this_property": ["Our DFT code, r²SCAN single point, 2 runs (6 atoms): 6 s (64 k-points) and 12 s (800 k-points) on 4 vCPUs (AMD EPYC).", "Our DFT code, r²SCAN relaxation (6 atoms, 288 k-points, 5 steps): 12 s on 4 vCPUs (AMD EPYC).", "Our DFT code, r²SCAN DFPT electron–phonon coupling with its ground state, Boltzmann resistivity and Eliashberg equations (6 atoms, 243 k-points, 9-point q-mesh, 4,608-point fine k- and q-mesh): 26 min on 16 vCPUs (AMD EPYC).", "Together these used 6.8 vCPU-hours."]}}